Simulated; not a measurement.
{"formula": "K4PbO4", "space_group": "P-1", "property": "elastic stiffness", "method": {"name": "r²SCAN, from the stresses under strains of about 1% with the atoms relaxed, at 0 K", "program": "dft", "known_error": "In our tests of r²SCAN on semiconductors and insulators without moments, the bulk modulus was typically 6% from the measured one (167 crystals), and the shear modulus 4%, mostly too high (57)."}, "notes": ["The constants are the independent ones, in Voigt's notation, with x along a and y in the plane of a and b.", "The first three moduli are a polycrystal's, as Hill's means of Reuss's and Voigt's bounds, and they give the sound speeds and the Debye temperature. The hydrostatic bulk modulus is a single crystal's, in the limit of zero pressure. The minimum conductivity is Cahill's estimate of what vibrations alone would carry in the same solid fully disordered, at high temperature, and isn't the crystal's.", "An elastically stable crystal can still have unstable vibrations.", "The values leave out spin–orbit coupling.", "The remaining notes are on the crystal's structure and ground state.", "The gap in r²SCAN is typically 20 to 30% too narrow, by our tests."], "values": {"bulk_modulus_GPa": 35.5, "shear_modulus_GPa": 14.0, "young_modulus_GPa": 37.0, "poisson_ratio": 0.33, "elastically_stable": true, "elastic_constants_GPa": {"C11": 63.0, "C12": 26.0, "C13": 25.6, "C22": 56.9, "C23": 28.5, "C33": 49.2, "C44": 12.3, "C55": 14.0, "C66": 16.5, "C14": -2.4, "C15": 4.4, "C16": 0.5, "C24": 1.0, "C25": 4.9, "C26": 0.4, "C34": -5.2, "C35": 4.2, "C36": 0.8, "C45": -0.9, "C46": 1.7, "C56": -0.2}, "density_g_per_cm3": 3.79, "hydrostatic_bulk_modulus_GPa": 34.4, "bulk_modulus_bounds_GPa": [34.4, 36.6], "shear_modulus_bounds_GPa": [13.4, 14.5], "universal_anisotropy_index": 0.46, "bulk_over_shear_modulus": 2.54, "young_moduli_along_x_y_z_GPa": [46.4, 36.2, 29.6], "linear_compressibilities_along_x_y_z_per_TPa": [8.2, 8.1, 12.8], "longitudinal_sound_speed_km_per_s": 3.78, "transverse_sound_speed_km_per_s": 1.92, "mean_sound_speed_km_per_s": 2.15, "debye_temperature_K": 233, "minimum_lattice_thermal_conductivity_W_per_m_K": 0.56}, "structure": {"cell": {"a": 6.586, "b": 6.578, "c": 9.886, "alpha": 71.59, "beta": 79.6, "gamma": 67.54}, "sites": [["K", "2i", 0.2282, 0.4565, 0.1109], ["K", "2i", 0.2446, 0.2593, 0.5224], ["K", "2i", 0.2537, 0.9126, 0.3249], ["K", "2i", 0.2728, 0.0136, 0.9379], ["Pb", "2i", 0.2824, 0.6529, 0.7449], ["O", "2i", 0.0256, 0.7978, 0.8825], ["O", "2i", 0.1321, 0.6587, 0.5762], ["O", "2i", 0.4766, 0.8581, 0.6941], ["O", "2i", 0.4779, 0.3312, 0.8609]], "relaxed_in": "r²SCAN", "starting_structure": "a measured one from the Crystallography Open Database"}, "ground_state": {"method": "r²SCAN", "program": "dft", "energy_above_hull_meV_per_atom": 0, "magnetic_order": "none"}, "run_times": {"this_property": ["r²SCAN relaxation in a fixed cell for the elastic constants, 13 runs (18 atoms, 60 k-points): from 17 s to 24 s (both of those: 4 steps) on 16 vCPUs (AMD EPYC), summing to 4.6 min."]}}